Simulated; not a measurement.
{"formula": "AgGaSe2", "space_group": "I-42d", "property": "the elastic constants, and the bulk, shear and Young's moduli", "method": {"name": "small strains, starting from the crystal as relaxed in vdW-DF3-opt2", "program": "VASP 6.6.1", "run_in": "vdW-DF3-opt2", "as_run": ["VASP strained the relaxed crystal, in vdW-DF3-opt2."], "in_general": "The cell is strained slightly along each independent direction, its atoms are relaxed, and the elastic constants are read from the stresses, in the ground state's own method and magnetic order. The moduli are Hill's means for a dense polycrystal at 0 K. They say how a perfect crystal gives at first, and nothing of when it yields or breaks. Our DFT code, VASP or ABINIT gives the forces and stresses, and our own scripts fit the constants to them. Outside our DFT code they also relax the atoms, and they correct VASP's stress for its cutoff."}, "notes": ["VASP strained the relaxed crystal, in vdW-DF3-opt2."], "values": {"bulk_modulus_in_GPa": 55, "shear_modulus_in_GPa": 15, "Young's_modulus_in_GPa": 41}, "structure": {"cell": {"a": 5.987, "c": 11.169}, "sites": [["Ag", "4a", 0, 0, 0], ["Ga", "4b", 0, 0, 0.5], ["Se", "8d", 0.2764, 0.25, 0.125]], "relaxed_in": "vdW-DF3-opt2", "starting_structure": "a measured one from the Crystallography Open Database"}, "notes_on_the_results": {"notes": ["Elastic constants in GPa (atoms relaxed under strains of about 1%, x along a and y in the plane of a and b): C₁₁ = 71.9, C₁₂ = 48.8, C₁₃ = 48.1, C₃₃ = 64.1, C₄₄ = 16.4, C₆₆ = 25.2.", "A polycrystal, by Hill's mean: bulk modulus 55.2 GPa, shear modulus 14.9 GPa, Young's modulus 41.1 GPa, Poisson's ratio 0.38."]}, "run_times": {"this_calculation": ["The learned potential PET-OMat, finite-difference Hessian to precondition DFT's relaxation, 5 runs (8 atoms): 7 to 8 s each on 4 vCPUs (AMD EPYC), summing to 39 s.", "VASP, vdW-DF3-opt2 relaxation in a fixed cell for the elastic constants, 5 runs (8 atoms, 12×12×12 k-mesh): from 6.0 min (2 steps) to 81 min (5 steps) on 16 vCPUs, summing to 2.8 h.", "VASP, vdW-DF3-opt2 single point for the elastic constants (8 atoms, 12×12×12 k-mesh): 4.2 min on 16 vCPUs (AMD EPYC).", "Together these used 46 vCPU-hours."]}}